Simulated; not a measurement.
{"formula": "RuAs3O9", "space_group": "P-1", "property": "electric field gradients and quadrupole couplings", "method": {"name": "r²SCAN", "program": "dft", "known_error": "In our tests on 74 crystals, none a known magnet or with a U, 83 quadrupole couplings lay typically 10% from the measured ones, but small ones can be far off, and in four salts with nearly degenerate d orbitals Fe's Mössbauer splittings were mostly 1.6 to 3 times too large."}, "notes": ["The gradients are for atoms at rest. Vzz is the tensor's principal value of largest size. A coupling is the size of eQVzz/h, for the isotope's tabulated quadrupole moment Q (Stone, IAEA, INDC(NDS)-0833, 2021). A site's number counts its element's sites in the structure's order.", "The gradients are those of the magnetic state, whose order, uneven filling of the orbitals or slight distortion can give a site a gradient or an asymmetry that the structure's symmetry forbids. Where it makes a site's atoms differ, the largest is given. An NQR line leaves out the hyperfine field of that order, which would split it.", "The remaining notes are on the crystal's structure and ground state.", "r²SCAN can choose the wrong magnetic order, or give one to a crystal that really has none."], "caution": "The crystal's structure or ground state is in some doubt; see the notes after the results.", "structure": {"cell": {"a": 5.264, "b": 7.535, "c": 10.504, "alpha": 97.38, "beta": 92.92, "gamma": 92.53}, "sites": [["Ru", "1a", 0, 0, 0], ["Ru", "1g", 0, 0.5, 0.5], ["As", "2i", 0.2295, 0.3102, 0.2285], ["As", "2i", 0.4657, 0.039, 0.8212], ["As", "2i", 0.4931, 0.3403, 0.6361], ["O", "2i", 0.0727, 0.2544, 0.0871], ["O", "2i", 0.0679, 0.3006, 0.3595], ["O", "2i", 0.1569, 0.0669, 0.841], ["O", "2i", 0.1786, 0.3648, 0.6281], ["O", "2i", 0.3286, 0.8834, 0.058], ["O", "2i", 0.3384, 0.6486, 0.4917], ["O", "2i", 0.3695, 0.5238, 0.2259], ["O", "2i", 0.4603, 0.8702, 0.3185], ["O", "2i", 0.5005, 0.1851, 0.2379]], "relaxed_in": "r²SCAN", "starting_structure": "a guess, made by putting other elements into another crystal's structure, and relaxing or resizing it with learned potentials"}, "values": {"sites": {"Ru1": {"Vzz_1e21_V_per_m2": -17.9, "asymmetry": 0.33, "isotope": "101Ru", "quadrupole_coupling_size_MHz": 199, "highest_NQR_line_MHz": 58.6}, "Ru2": {"Vzz_1e21_V_per_m2": -16.4, "asymmetry": 0.43, "isotope": "101Ru", "quadrupole_coupling_size_MHz": 183, "highest_NQR_line_MHz": 53.0}, "As1": {"Vzz_1e21_V_per_m2": -15.2, "asymmetry": 0.58, "Vzz_axis": "at 30° to its shortest bond (to O)", "isotope": "75As", "quadrupole_coupling_size_MHz": 114, "highest_NQR_line_MHz": 60.2}, "As2": {"Vzz_1e21_V_per_m2": -14.3, "asymmetry": 0.49, "Vzz_axis": "at 34° to its shortest bond (to O)", "isotope": "75As", "quadrupole_coupling_size_MHz": 107, "highest_NQR_line_MHz": 55.8}, "As3": {"Vzz_1e21_V_per_m2": -13.9, "asymmetry": 0.61, "Vzz_axis": "at 33° to its shortest bond (to O)", "isotope": "75As", "quadrupole_coupling_size_MHz": 105, "highest_NQR_line_MHz": 55.4}, "O1": {"Vzz_1e21_V_per_m2": 14.4, "asymmetry": 0.5, "isotope": "17O", "quadrupole_coupling_size_MHz": 8.93, "highest_NQR_line_MHz": 2.56}, "O2": {"Vzz_1e21_V_per_m2": 14.6, "asymmetry": 0.41, "isotope": "17O", "quadrupole_coupling_size_MHz": 9.03, "highest_NQR_line_MHz": 2.63}, "O3": {"Vzz_1e21_V_per_m2": 14.0, "asymmetry": 0.38, "isotope": "17O", "quadrupole_coupling_size_MHz": 8.68, "highest_NQR_line_MHz": 2.54}, "O4": {"Vzz_1e21_V_per_m2": 14.6, "asymmetry": 0.35, "isotope": "17O", "quadrupole_coupling_size_MHz": 9.06, "highest_NQR_line_MHz": 2.66}, "O5": {"Vzz_1e21_V_per_m2": 14.8, "asymmetry": 0.51, "isotope": "17O", "quadrupole_coupling_size_MHz": 9.17, "highest_NQR_line_MHz": 2.63}, "O6": {"Vzz_1e21_V_per_m2": 15.0, "asymmetry": 0.51, "isotope": "17O", "quadrupole_coupling_size_MHz": 9.28, "highest_NQR_line_MHz": 2.66}, "O7": {"Vzz_1e21_V_per_m2": 14.6, "asymmetry": 0.73, "isotope": "17O", "quadrupole_coupling_size_MHz": 9.03, "highest_NQR_line_MHz": 2.5}, "O8": {"Vzz_1e21_V_per_m2": 15.4, "asymmetry": 0.64, "isotope": "17O", "quadrupole_coupling_size_MHz": 9.53, "highest_NQR_line_MHz": 2.68}, "O9": {"Vzz_1e21_V_per_m2": 15.2, "asymmetry": 0.64, "isotope": "17O", "quadrupole_coupling_size_MHz": 9.43, "highest_NQR_line_MHz": 2.65}}}, "ground_state": {"method": "r²SCAN", "program": "dft", "energy_above_hull_meV_per_atom": 67, "magnetic_order": "ferrimagnetic"}, "notes_on_the_results": {"notes": ["By Löwdin's projections, As1's p orbital along the axis of Vzz holds 0.66 electrons, and the two across it 0.64 each on average; As2's p orbital along the axis of Vzz holds 0.64 electrons, and the two across it 0.64 each on average; As3's p orbital along the axis of Vzz holds 0.64 electrons, and the two across it 0.65 each on average. These counts move charge from anions to cations, so they compare only between sites with like neighbours, and to about 0.03 electron. In our tests an imbalance of under 0.2 electron followed the gradient poorly.", "The remaining notes are on the crystal's structure and ground state.", "Its opposed Ru moments are equal, as in an antiferromagnet, and it counts as ferrimagnetic only because no symmetry relates their sites.", "Without a U, the gap in r²SCAN of a compound with moments on an open d shell can be several times too narrow.", "The ground state leaves out spin–orbit coupling, which is strong on Ru, and can change or remove the moments, and with them the order and any gap."]}, "run_times": {"this_property": ["r²SCAN single point with electric field gradients (26 atoms, 108 k-points, spin-polarised): 60 s on 16 vCPUs (Intel Xeon).", "r²SCAN single point (26 atoms, 108 k-points, spin-polarised): 1.8 min on 16 vCPUs (AMD EPYC).", "Together these used 44 vCPU-minutes."]}}